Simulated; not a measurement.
{"formula": "Sb2O5", "space_group": "C2/c", "property": "relaxed structure and ground state", "method": {"name": "RPBE", "program": "dft", "in_general": "The crystal is relaxed with density functional theory in a plane-wave PAW code, using RPBE, a GGA functional, with spin. DFT starts from a learned potential's guess (PET-MAD or PET-OMat) where that lies near the starting structure, and from the starting structure too where the guess goes far. A few collinear magnetic orders are tried wherever a moment survives, and the relaxation keeps the starting symmetry unless such an order lowers it. All this is at 0 K, for perfectly ordered crystals, without zero-point energy, spin–orbit coupling, a Hubbard U or long-range dispersion forces.", "caveats": ["This is the usual monoclinic Sb₂O₅. An early report has it as cubic."]}, "values": {"volume_Å3_per_atom": 12.49, "density_g_per_cm3": 6.14, "formation_energy_eV_per_atom": -1.01, "band_gap_eV": 0.48, "least_direct_gap_eV": 0.54, "magnetic_order": "none"}, "structure": {"cell": {"a": 12.993, "b": 4.974, "c": 5.566, "beta": 103.49}, "sites": [["Sb", "8f", 0.1384, 0.2358, 0.2865], ["O", "4e", 0, 0.4116, 0.25], ["O", "8f", 0.1026, 0.0861, 0.9561], ["O", "8f", 0.2022, 0.4205, 0.6223]], "relaxed_in": "RPBE", "starting_structure": "a measured one from the Crystallography Open Database", "before_relaxation": {"space_group": "C2/c", "cell": {"a": 12.646, "b": 4.782, "c": 5.425, "beta": 103.91}, "sites": [["Sb", "8f", 0.1378, 0.2409, 0.2798], ["O", "4e", 0, 0.4194, 0.25], ["O", "8f", 0.1029, 0.0853, 0.949], ["O", "8f", 0.2029, 0.4201, 0.6248]]}}, "measured": ["Measured at an unlisted temperature: a = 12.646 Å, b = 4.782 Å, c = 5.425 Å and β = 103.91° (Jansen, Acta Crystallographica B, 1979; COD 9011205). The relaxed volume is 9.8% larger. In the measured cell, the relaxed fractional coordinates put every atom within 0.05 Å of its measured place."], "notes_on_the_results": {"notes": ["Relaxed Sb₂O₅: space group C2/c, 14 atoms in the primitive cell, 12.49 Å³ per atom, 6.14 g/cm³", "Neighbours: Sb has 6 O at 1.94 to 2.19 Å [SbO₆ octahedron, uneven bonds, angles 78 to 96°]. O1 has 2 Sb at 1.97 Å (127° apart). O2 has 2 Sb at 1.94 and 1.97 Å (137° apart). O3 has 3 Sb (1 at 2.07, 1 at 2.16 and 1 at 2.19 Å). The shortest Sb–Sb distance is 3.30 Å.", "Formation energy: −1.010 eV per atom, from rhombohedral Sb (space group R-3m) and O₂ molecules.", "Magnetism: no moments survive from a start with parallel spins.", "Band gap (RPBE): 0.48 eV, indirect, from a point near k = (1, 0.35, 0) to Γ. The least direct gap is 0.54 eV, at Γ. Here k is in the reciprocal axes of the conventional cell."]}, "run_times": {"this_calculation": ["RPBE single point, 2 runs (14 atoms): 7 s (60 k-points, spin-polarised) and 10 s (243 k-points) on 4 vCPUs (AMD EPYC).", "RPBE relaxation (14 atoms, 120 k-points, 7 steps): 8 s on 16 vCPUs (Intel Xeon).", "RPBE single point with band energies (14 atoms, 147 k-points, bands at 237 k-points): 16 s on 16 vCPUs (Intel Xeon).", "RPBE single point with band energies (14 atoms, 147 k-points, bands at 24 k-points): 7 s on 4 vCPUs (AMD EPYC).", "Together these used 8.0 vCPU-minutes."]}}